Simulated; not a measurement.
{"formula": "Ga2O3", "space_group": "C2/m", "property": "a dopant's or impurity's charge states, levels and formation energy", "of": {"defect": "Sn on Ga's site", "site": ["Ga", "4i", 0.3413, 0, 0.1856]}, "series": ["Guests on Ga's site in Ga2O3 (C2/m)", "Sn on Ga's site in different crystals"], "results": {"r²SCAN": {"method": {"name": "r²SCAN supercell at one k-point, searched from several starting structures in PBEsol, corrected for its size, and set against HSE06's band edges, with the energies of the states that are stable or nearly so from a larger supercell of 160 atoms", "program": "VASP 6.6.1 for the supercells and the alignment of the band edges, and our DFT code for the host's permittivities, gap in HSE06 and competing phases, with our own scripts for the search, the relaxations and the size correction", "known_error": "As it's run here, 16 levels of single donors were 0.12 eV from measured ones on average, or 39% of their mean depth. It gave no value for 4 more, which may be the harder ones. The tests of the method as it's run here weren't blind: the calculation, and our rules for which values count, were refined after results on those cases had been seen, though nothing was fitted to them. With earlier builds and no larger supercell, a blind test missed our pass mark on 20 donors, whose depths were 0.15 eV from measured ones on average (75% of the mean depth). Formation energies were checked only for 8 interstitial 3d metals in Si, and were 0.43 eV (16%) from measured ones on average, and mostly too low.", "formation_energies": "They are VASP's, all lowered by 0.09 eV, which is our DFT code's difference from it on single points at a charge of +1, each with its own elements. That is because VASP's PAW files here are lighter."}, "values": {"host_band_gap_in_HSE06_eV": 4.2, "stable_charges": [1, 0], "transition_levels": [{"charges": "+1/0", "rests_on": "a hydrogen-like model with r²SCAN's band mass", "above_valence_band_eV": 4.17, "below_conduction_band_eV": 0.03, "kind": "shallow donor"}], "formation_energy_with_fermi_level_at_valence_band_top_eV": {"+1": -2.94, "0": 1.22}, "formation_energy_with_fermi_level_in_mid_gap_eV": -0.85, "growth_for_these_energies": {"favours_the_defect": "most", "chemical_potentials_from_elements_at_0_K_eV": {"Sn": 0.0, "Ga": -1.01}, "in_equilibrium_with": ["elemental Sn", "solid SnO₂ from the Materials Project"]}}, "bader_charges": {"method": "Bader's partition of r²SCAN's density in our DFT code, on VASP's structures and spins, in units of e. They are usually much smaller than formal charges.", "by_the_cell's_charge": {"+1": {"guest": 2.6, "atom_that_it_replaces": 2.03, "nearest_neighbours": [{"element": "O", "count": 6, "mean_charge": -1.32, "in_the_perfect_crystal": -1.33}]}}}, "second_code": {"method": "Our DFT code repeated the stable states in r²SCAN as single points on VASP's structures and spins, with its own PAW files and its own energies of the elements. It then searched each for a lower electronic state, with the spin free and the atoms held. The structures, the band edges, any change in a larger supercell and any hydrogen-like estimate are taken from the first calculation, so those aren't checked.", "formation_energy_from_the_elements_in_mid_gap": {"VASP_eV": 0.25, "dft_eV": 0.17, "difference_as_percent": -34.5}, "search_by_charge": {"+1": "It found no state more than 0.05 eV lower."}}}, "HSE06": {"method": {"name": "HSE06 supercell at one k-point, with the atoms relaxed from where r²SCAN left them after a search in PBEsol, and corrected for its size, with r²SCAN's changes of energy in a larger supercell of 160 atoms", "program": "Our DFT code, after the semilocal runs in VASP 6.6.1, with our own scripts for the search, the relaxations and the size correction", "known_error": "As it's run here, 19 levels of single donors were 0.10 eV from measured ones on average, or 32% of their mean depth. It gave no value for 1 more, which may be the harder ones. The tests of the method as it's run here weren't blind: the calculation, and our rules for which values count, were refined after results on those cases had been seen, though nothing was fitted to them. With an earlier build of VASP, no larger supercell and the atoms held, a blind test missed our pass mark on 20 donors, whose depths were 0.13 eV from measured ones on average (59% of the mean depth)."}, "values": {"host_band_gap_eV": 4.21, "stable_charges": [1, 0], "transition_levels": [{"charges": "+1/0", "rests_on": "a hydrogen-like model with r²SCAN's band mass", "above_valence_band_eV": 4.17, "below_conduction_band_eV": 0.03, "kind": "shallow donor"}]}}, "DD-RSH-CAM": {"method": {"name": "DD-RSH-CAM supercell at one k-point, with the atoms relaxed from where r²SCAN left them after a search in PBEsol, and corrected for its size, with r²SCAN's changes of energy in a larger supercell of 160 atoms", "program": "Our DFT code, after the semilocal runs in VASP 6.6.1, with our own scripts for the search, the relaxations and the size correction", "known_error": "As it's run here, 20 levels of single donors were 0.15 eV from measured ones on average, or 50% of their mean depth, and mostly too deep. The tests of the method as it's run here weren't blind: the calculation, and our rules for which values count, were refined after results on those cases had been seen, though nothing was fitted to them. With an earlier build of VASP, no larger supercell and the atoms held, a blind test missed our pass mark on 17 donors, whose depths were 0.19 eV from measured ones on average (79% of the mean depth)."}, "values": {"host_band_gap_eV": 5.72, "stable_charges": [1, 0], "transition_levels": [{"charges": "+1/0", "rests_on": "a hydrogen-like model with r²SCAN's band mass", "above_valence_band_eV": 5.69, "below_conduction_band_eV": 0.03, "kind": "shallow donor"}]}}}, "agreement": "The functionals r²SCAN, HSE06 and DD-RSH-CAM agree that this defect can turn positive (a donor level), and that it is stable at a charge of +1 and 0. A level counts here however deep it is, and needn't dope the crystal. The one level that can be compared is (+1/0): r²SCAN, HSE06 and DD-RSH-CAM make it shallow by the same hydrogen-like model, and differ by under 1% of the gap. These results aren't independent: the hybrids start from r²SCAN's structures and spins, or from each other's, and try no other charge, and r²SCAN takes HSE06's band edges.", "formation_energy_from_the_elements_in_mid_gap": {"about": "The guest comes from its element at 0 K, and any atom that it replaces returns to its own, so no compound limits their chemical potentials. The Fermi level is in the middle of HSE06's gap, and each method has its own lowest charge there. The elements have r²SCAN's structures and magnetic orders in each method, but for weak moments and moves worth under 0.05 eV, and any change that r²SCAN found in a larger supercell is added in each. Unless it's noted otherwise, the r²SCAN and rev-vdW-DF2 values are VASP's, shifted by our DFT code's difference from it on single points in r²SCAN. The HSE06 value comes from the same code and supercells as its levels, with no dispersion forces. The rev-vdW-DF2 value comes from single points in VASP on r²SCAN's structures and spins, at each charge within 0.5 eV of the lowest in r²SCAN. HSE06's and rev-vdW-DF2's formation energies haven't been checked against measurements.", "r²SCAN": {"program": "VASP, shifted towards our DFT code", "charge": 1, "energy_eV": 0.17}, "HSE06": {"program": "our DFT code", "charge": 1, "energy_eV": 0.27, "by_charge_with_fermi_level_at_valence_band_top_eV": {"+1": -1.84}}, "rev-vdW-DF2": {"program": "VASP, shifted towards our DFT code", "charge": 1, "energy_eV": 0.24}, "agreement": {"on_the_sign": "they agree", "spread_eV": 0.1, "spread_as_percent_of_the_mean_size": 44}}, "explaining_quantities": {"about": "These are for the first supercell, and the charges that came out stable, except those whose energy is only an estimate. Each functional relaxes from the last one's structure, and stops once it's predicted to gain under 8 meV more (16 in r²SCAN, after its first step), so distances may be a few hundredths of an Å off its own minimum, or still the last one's. One k-point can split bonds that should be equal, by as much as 6% for a soft centre in a narrow gap, and so a splitting of that size doesn't show a real distortion. A guest's move off its site may be false too. Orbitals are Kohn–Sham ones at the supercell's one k-point, which misses the band edges, and count from that functional's own valence-band top with no correction for the cell's charge, so they aren't transition levels. The nearest atoms needn't all be bonded.", "host_band_edges_on_r²SCAN's_structure_with_the_mean_potentials_aligned": {"r²SCAN": {"valence_band_top_eV": 0.0, "conduction_band_bottom_eV": 3.0}, "HSE06": {"valence_band_top_eV": -0.86, "conduction_band_bottom_eV": 3.34}}, "host_static_permittivity_in_r²SCAN_principal_values": [10.1, 10.5, 12.4], "r²SCAN": {"moments_and_shares": "within VASP's atomic spheres", "nearest_atoms_of_the_replaced_atom_Å": {"O": [1.94, 1.95, 1.95, 2.01, 2.07, 2.07]}, "by_charge": {"+1": {"nearest_atoms_Å": {"O": [2.02, 2.03, 2.03, 2.07, 2.1, 2.1]}, "guest_off_its_site_Å": 0.01, "largest_move_of_a_host_atom_Å": 0.1, "the_cell's_moment_μB": 0, "highest_filled_orbital": {"eV": -0.09, "percent_on_the_guest": 0}, "lowest_empty_orbital": {"eV": 3.73, "percent_on_the_guest": 5}}}}, "HSE06": {"moments_and_shares": "Hirshfeld's and Voronoi's, in our DFT code", "nearest_atoms_of_the_replaced_atom_Å": {"O": [1.94, 1.94, 1.94, 2.01, 2.08, 2.08]}, "by_charge": {"+1": {"nearest_atoms_Å": {"O": [2.0, 2.01, 2.01, 2.06, 2.09, 2.1]}, "guest_off_its_site_Å": 0.01, "largest_move_of_a_host_atom_Å": 0.08, "the_cell's_moment_μB": 0, "highest_filled_orbital": {"eV": -0.1, "percent_on_the_guest": 0}, "lowest_empty_orbital": {"eV": 4.95, "percent_on_the_guest": 3}}}}, "DD-RSH-CAM": {"moments_and_shares": "Hirshfeld's and Voronoi's, in our DFT code", "nearest_atoms_of_the_replaced_atom_Å": {"O": [1.94, 1.94, 1.94, 2.01, 2.08, 2.08]}, "by_charge": {"+1": {"nearest_atoms_Å": {"O": [2.01, 2.01, 2.01, 2.05, 2.08, 2.08]}, "guest_off_its_site_Å": 0.02, "largest_move_of_a_host_atom_Å": 0.08, "the_cell's_moment_μB": 0, "highest_filled_orbital": {"eV": -0.1, "percent_on_the_guest": 0}, "lowest_empty_orbital": {"eV": 6.5, "percent_on_the_guest": 3}}}}}, "structure": {"host": {"relaxed_in": "r²SCAN", "relaxed_by": "our DFT code", "cell": {"a": 12.256, "b": 3.04, "c": 5.809, "beta": 103.81}, "sites": [["Ga", "4i", 0.0905, 0, 0.2948], ["Ga", "4i", 0.3413, 0, 0.1856], ["O", "4i", 0.1642, 0, 0.6091], ["O", "4i", 0.1733, 0, 0.0635], ["O", "4i", 0.4963, 0, 0.7562]], "starting_structure": "a measured one from the Crystallography Open Database"}, "defect_in_r²SCAN": {"supercell_vectors_Å": [[7.517, 1.52, -5.638], [-6.128, 7.599, -0.002], [4.74, 7.599, 5.643]], "the_16_nearest_atoms_from_the_guest_by_charge_Å": {"+1": [["O", 1.99, 0.0, 0.36], ["O", -0.37, 1.59, 1.2], ["O", -0.37, -1.59, 1.21], ["O", -1.96, 0.0, -0.69], ["O", 0.16, -1.55, -1.41], ["O", 0.16, 1.55, -1.42], ["Ga", -0.01, -3.11, 0.0], ["Ga", -0.01, 3.11, -0.01], ["Ga", -1.76, -1.54, -2.13], ["Ga", -1.76, 1.55, -2.13], ["O", 1.1, 0.0, 3.17], ["Ga", -3.3, 0.0, 0.63], ["Ga", 0.12, 1.54, 2.99], ["Ga", 0.13, -1.55, 3.0], ["Ga", 2.96, 1.56, 0.63], ["Ga", 2.96, -1.55, 0.64]]}}}, "notes": {"on all the methods": ["Charges from +1 to −1 were calculated, in a supercell of 80 atoms whose images lie 9.5 Å apart. There, at one mean-value k-point, away from Γ, VASP relaxed 36 defect structures with PBEsol, and then, with r²SCAN, the best at each charge that the defect held. A relaxation stops, often at its first step in the second functional, once it is predicted to gain under 4 meV more in the first or 8 meV in the second (16 after its first step), and that gain is counted. One that runs out of steps may have up to 50 meV left. The size correction (after Kumagai and Oba) uses a static permittivity of 10.1 to 12.5 by axis. Of the structures in PBEsol, 4 began from random distortions on the reported site, at a charge of +1. Where PBEsol left other forms near the best there, the lowest few were relaxed in r²SCAN too. Last, one in PBEsol began from the best structure of a nearby charge. That stage found no clearly lower state that is counted. Each of two sites of Ga had its own search through the charges. The numbers here are for the site Ga2, on which the defect costs least in r²SCAN, to within 0.05 eV, at a charge of +1.", "At a charge of −1 the extra electrons spread widely from each of the search's usual starting structures that settled in PBEsol, whose conduction band lies too low. So four distorted starting structures were relaxed again at a k-point where that band lies 1.19 eV higher. The lowest structure that kept those electrons localised was relaxed in r²SCAN at the usual k-point, and kept them there too.", "The levels on the other site are only for information, and are from r²SCAN's energies in the first supercell, counted from HSE06's valence-band top. On Ga1 it costs 0.95 eV more in mid-gap, and has (+1/0) at 3.88 eV.", "Only the nearest neighbours are listed, so longer bonds may be left out.", "An element's sites are numbered in the order in which the structure lists them.", "Every value leaves out spin–orbit coupling, which in r²SCAN hardly changes the host's gap.", "The host was relaxed with its symmetry kept. On a coarser k-mesh that both codes took, VASP's gap with the supercell's PAW files differs from our DFT code's in HSE06 by −0.022 eV (−0.5%), and in DD-RSH-CAM by −0.020 eV (−0.4%).", "DD-RSH-CAM's share of exact exchange comes from the electronic permittivity in r²SCAN, and wasn't made self-consistent. Fitted to the screening in the random-phase approximation on r²SCAN's bands, its inverse range is 1.48 Å⁻¹.", "The search can still miss a lower structure. In 91 settled defects of a random sample, twelve further random starting structures at each charge that they held lowered the least energy at some Fermi level by over 0.1 eV in 11, in r²SCAN's first supercell. The median of those falls was 0.4 eV (17% of the gap), and the largest 1.9 eV. Counting unstable charges too, 27 of 424 states fell by over 0.1 eV. This record's values include no such further random structures.", "To scale any error here, 0.1 eV is 2.4% of this crystal's gap in HSE06. The tests and other runs of ours that the methods' notes cite mostly used earlier builds of the programs."], "on r²SCAN": ["Aligned by the mean electrostatic potential, HSE06's valence-band top lies 0.86 eV below r²SCAN's, and its conduction-band bottom 0.34 eV above r²SCAN's, whose gap is 3.00 eV with the supercell's settings. Unless it is said below, a deep level stays put while those edges move, so its depth changes by that edge's shift.", "With r²SCAN, VASP also relaxed the states that are stable or nearly so in a larger supercell, of 160 atoms whose images lie 12.2 Å apart, and corrected them likewise. That changed their energies by −0.01 eV at +1. The results include those changes, while the structures are the first cell's. Any other charge takes the change of the nearest one that was repeated. Counting from the valence-band top, the first cell alone gave (+1/0) shallow, about 0.03 eV from the conduction-band bottom by a hydrogen-like model.", "The level (+1/0) is shallow: no deeper state of its electron was found by a search that began in PBEsol, and a hydrogen-like model with a calculated band mass of 0.26 free-electron masses binds it by roughly 0.03 eV.", "At a charge of +1, it has 6 O at 2.02 to 2.10 Å, where Ga had 6 O at 1.94 to 2.08 Å.", "With the Fermi level at the valence-band top, the formation energy is 6.79 eV at a charge of −1. By these runs that charge is never stable, and in a larger cell the defect may not keep it.", "O₂ is taken as no richer than at 1000 K and 1 bar, and all else is at 0 K. With the Fermi level less than 2.94 eV above the valence-band top its energy is below zero, so it would form until it had pushed the Fermi level back.", "HSE06 often makes so wide a gap too narrow, by a few tenths of an eV or, in the widest, by over 2 eV, so levels may lie further from one edge or both than is given, and one just inside the true gap may be missed. The edges' error also passes into the formation energies of charged states, and of those with a shallow or localised carrier.", "The chemical potentials rest on energies at 0 K in r²SCAN, by our DFT code, of the elements, the host and any competing phases, each relaxed within its symmetry and searched for lower magnetic states in small cells. Those phases were picked from lists of known and predicted crystals by earlier calculations and learned potentials' estimates, so one may have been missed. Unmeasured cells that seem to be only the host with a little of the guest weren't counted."], "on HSE06": ["Our DFT code then relaxed the perfect cell and three of the defect's structures in HSE06, on the same lattice. The perfect cell's atoms moved by up to 0.02 Å, which gained 0.03 eV, and the defect's structures were given the same moves beforehand. The valence-band top and the gap of 4.21 eV are HSE06's by our DFT code for the crystal's own cell, whose atoms were relaxed likewise, but on a k-mesh and with its symmetry kept. That widened the gap by 0.01 eV.", "At each structure's end our DFT code searched for a lower electronic state, with the net spin free. The atoms were held in that search, so it can miss a state that is lower only once they have moved. For the states that count it found none more than 0.03 eV lower.", "With r²SCAN, VASP also relaxed the states that are stable or nearly so in a larger supercell, of 160 atoms whose images lie 12.2 Å apart, and corrected them likewise. That changed their energies by −0.01 eV at +1. HSE06 wasn't run in that cell, and its energies at those charges are given the same changes. Any other charge takes the change of the nearest one that was repeated.", "As the Fermi level rises through the gap, the defect's charge goes from +1 to 0. (+1/0) is shallow: no deeper state of its electron was found, and a hydrogen-like model with a calculated band mass of 0.26 free-electron masses binds it by roughly 0.03 eV. No negative state was found to be stable in the gap.", "Counting from the valence-band top, the study from r²SCAN's energies, in HSE06's gap of 4.20 eV on r²SCAN's structure, has (+1/0) shallow, about 0.03 eV from the conduction-band bottom by a hydrogen-like model.", "At a charge of +1, it has 6 O at 2.00 to 2.10 Å, where Ga had 6 O at 1.94 to 2.08 Å.", "In HSE06 some of the charge is in a band at a charge of 0, so that state is left out.", "The defect's own relaxation in HSE06 gained 0.02 eV at +1 and 0.06 eV at −1.", "These further numbers aren't settled. A state at a charge of 0 isn't counted, since some of the charge is in a band. If it is counted, then by HSE06's own states, at +1, 0 and −1, (+1/0) lies 0.45 eV inside the conduction band. The energy of so spread an electron depends on the cell. At its one k-point, the perfect crystal's lowest empty level lies 0.87 eV above the conduction-band bottom, and the electron gains up to 0.16 eV by exchange with itself.", "A shallow level's depth isn't the hybrid's own, since the model takes the mass and permittivity that the study in r²SCAN used. HSE06 often makes so wide a gap too narrow, by a few tenths of an eV or, in the widest, by over 2 eV, so levels may lie further from one edge or both than is given, and one just inside the true gap may be missed."], "on DD-RSH-CAM": ["Our DFT code then relaxed the perfect cell and three of the defect's structures in DD-RSH-CAM, on the same lattice. The perfect cell's atoms moved by up to 0.06 Å, which gained 0.18 eV, and the defect's structures were given the same moves beforehand. The valence-band top and the gap of 5.72 eV are DD-RSH-CAM's by our DFT code for the crystal's own cell, whose atoms were relaxed likewise, but on a k-mesh and with its symmetry kept. That widened the gap by 0.04 eV. DD-RSH-CAM's share of exact exchange falls from 100% at short range to 26% at long range, which is the inverse of the crystal's electronic permittivity, and is half way between at 0.3 Å.", "At each structure's end our DFT code searched for a lower electronic state, with the net spin free. The atoms were held in that search, so it can miss a state that is lower only once they have moved. For the states that count it found none more than 0.03 eV lower.", "With r²SCAN, VASP also relaxed the states that are stable or nearly so in a larger supercell, of 160 atoms whose images lie 12.2 Å apart, and corrected them likewise. That changed their energies by −0.01 eV at +1. DD-RSH-CAM wasn't run in that cell, and its energies at those charges are given the same changes. Any other charge takes the change of the nearest one that was repeated.", "As the Fermi level rises through the gap, the defect's charge goes from +1 to 0. (+1/0) is shallow: no deeper state of its electron was found, and a hydrogen-like model with a calculated band mass of 0.26 free-electron masses binds it by roughly 0.03 eV. No negative state was found to be stable in the gap (though the crossing (+1/−1) lies only 0.43 eV inside the conduction band).", "Counting from the valence-band top, the study from r²SCAN's energies, in HSE06's gap of 4.2 eV, has (+1/0) shallow, about 0.03 eV from the conduction-band bottom by a hydrogen-like model.", "At a charge of +1, it has 6 O at 2.01 to 2.08 Å, where Ga had 6 O at 1.93 to 2.08 Å.", "In DD-RSH-CAM some of the charge is in a band at a charge of 0, so that state is left out.", "The defect's own relaxation in DD-RSH-CAM gained 0.03 eV at +1 and 0.12 eV at −1.", "These further numbers aren't settled. A state at a charge of 0 isn't counted, since some of the charge is in a band. If it is counted, then by DD-RSH-CAM's own states, at +1, 0 and −1, (+1/0) lies 0.12 eV inside the conduction band. The energy of so spread an electron depends on the cell. At its one k-point, the perfect crystal's lowest empty level lies 0.91 eV above the conduction-band bottom, and the electron gains up to 0.50 eV by exchange with itself.", "A shallow level's depth isn't the hybrid's own, since the model takes the mass and permittivity that the study in r²SCAN used. In our tests on oxides of Zn, Cd or main-group metals, DD-RSH-CAM's gap was usually wider than the measured one, in nine of them by 0.7 eV on average. So this gap may be too wide, and levels may lie nearer one edge or both than is given."]}, "run_times": ["HSE06 single point, with a search for lower states, in our DFT code (80 atoms): 228 s on 8 vCPUs (AMD EPYC).", "HSE06 relaxation, with a search for lower states, in our DFT code (80 atoms): 163 s on 8 vCPUs (AMD EPYC).", "HSE06 band edges of the host in our DFT code (10 atoms): 18 s on 16 vCPUs (AMD EPYC).", "HSE06 relaxation of the host's own cell in our DFT code (10 atoms): 97 s on 8 vCPUs (Intel Xeon).", "HSE06 band edges of the host in our DFT code (10 atoms): 29 s on 8 vCPUs (AMD EPYC).", "HSE06 relaxation, with a search for lower states, in our DFT code, 3 runs (80 atoms): 18 to 23 s each on one H100.", "DD-RSH-CAM single point, with a search for lower states, in our DFT code (80 atoms): 378 s on 8 vCPUs (AMD EPYC).", "DD-RSH-CAM relaxation, with a search for lower states, in our DFT code (80 atoms): 300 s on 8 vCPUs (AMD EPYC).", "DD-RSH-CAM band edges of the host in our DFT code (10 atoms): 24 s on 16 vCPUs (AMD EPYC).", "DD-RSH-CAM relaxation of the host's own cell in our DFT code (10 atoms): 240 s on 8 vCPUs (Intel Xeon).", "DD-RSH-CAM band edges of the host in our DFT code (10 atoms): 210 s on 8 vCPUs (Intel Xeon).", "DD-RSH-CAM relaxation, with a search for lower states, in our DFT code (80 atoms): 24 s on one H200.", "DD-RSH-CAM relaxation, with a search for lower states, in our DFT code, 2 runs (80 atoms): 32 to 33 s each on one H100.", "HSE06 single point of a reference in our DFT code, 2 runs (2 to 4 atoms): 22 to 37 s each on 8 vCPUs (AMD EPYC).", "r²SCAN single point, with a search for lower states, in our DFT code, 2 runs (80 atoms): 55 to 66 s each on 8 vCPUs (AMD EPYC).", "r²SCAN single point of a reference in our DFT code, 2 runs (2 to 4 atoms): 3 to 4 s each on 8 vCPUs (AMD EPYC)."]}